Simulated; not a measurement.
{"formula": "Ra(OH)2·H2O", "space_group": "Pmc2_1", "property": "refractive index and optical absorption", "method": {"name": "r²SCAN+rVV10 by independent particles, moved to HSE06's gap, without excitons, local fields, phonons or spin–orbit coupling", "program": "dft", "known_error": "In our tests on 54 crystals with direct gaps over 1.2 eV, it missed the refractive index measured below the gap by 3% on average, while Abbe numbers were about a quarter too high, and absorption near the edge was often only half the measured."}, "notes": ["Local fields would lower the index and the absorption most for light polarised perpendicular to its layers. In our tests on four layered semiconductors, that index less the one within the layers was 0.2 to 0.6 too high, so a large birefringence may be half the real one, and a small one many times too small or of the wrong sign.", "The remaining notes are on the crystal's structure and ground state.", "Nearly all the compounds of Ra from which the hull is built are copies of like elements' compounds, so a missing competing phase is likelier than usual.", "The gap in r²SCAN+rVV10 is typically 20 to 30% too narrow, by our tests.", "With spin–orbit coupling a gap in r²SCAN+rVV10 is usually too narrow, so it needn't be nearer the real one than the gap without."], "caution": "Some of these results are doubtful; see the notes after them.", "structure": {"cell": {"a": 4.039, "b": 6.372, "c": 6.823}, "sites": [["Ra", "2a", 0, 0.16, 0], ["O", "2a", 0, 0.2941, 0.405], ["O", "2b", 0.5, 0.0574, 0.7177], ["O", "2b", 0.5, 0.4867, 0.0441], ["H", "2b", 0.5, 0.1834, 0.6383], ["H", "2b", 0.5, 0.4925, 0.1857], ["H", "4c", 0.1966, 0.3695, 0.4612]], "relaxed_in": "r²SCAN+rVV10", "starting_structure": "a guess, made by putting other elements into another crystal's structure, with its cell estimated from like compounds, by learned potentials and a fit to DFT's volumes"}, "values": {"refractive_index_at_long_wavelengths": 1.65, "electronic_permittivity": 2.72, "refractive_index_at_589_nm": 1.66, "refractive_index_at_589_nm_by_polarisation": {"along a": 1.68, "along b": 1.66, "along c": 1.65}, "birefringence_at_long_wavelengths": 0.033, "birefringence_at_589_nm": 0.036, "abbe_number": 63, "onset_of_direct_absorption_at_1_per_μm_eV": 5.82, "onset_above_band_gap_eV": 0.32, "onset_of_direct_absorption_at_10_per_μm_eV": 7.37, "direct_absorption_at_589_nm_per_μm": 0, "efficiency_of_an_ideal_solar_cell_0.5_μm_thick_by_direct_absorption_percent": 0.0}, "ground_state": {"method": "r²SCAN+rVV10", "program": "dft", "energy_above_hull_meV_per_atom": 0, "magnetic_order": "none"}, "notes_on_the_results": {"notes": ["Every transition is moved up by 1.20 eV, which makes the least direct gap 5.76 eV, as in HSE06. The band gap in HSE06 is 5.50 eV, and without phonons nothing is absorbed between the two.", "The transition across r²SCAN+rVV10's least direct gap, at Γ, is weak: its Kane energy 2|p|²/m is 0.63 eV, as a mean over polarisations (0.00 along a, 0.00 along b and 1.9 along c). The first transition at that point whose mean Kane energy is 1 eV or more lies 0.03 eV higher.", "Some polarisation reaches 1 per μm at 5.80 eV, and at 6.17 eV all of them do, a spread of 0.38 eV. By axis, it is first reached at 5.80 eV along a, 6.17 eV along b and 5.82 eV along c.", "Up to 13 eV, the mean ε₂, smoothed by 0.1 eV, has a peak of 2.4 at 9.6 eV.", "Spin–orbit coupling, which is left out, narrows the least direct gap by 0.17 eV, and may move the onsets by as much.", "The onsets share the error of HSE06's gap. In our tests on crystals other than halides to which it gave 4 to 6 eV, HSE06 missed 14 measured band gaps by 0.4 eV on average, nearly always too narrow, and 28 edges of absorption by as much, either way."]}, "run_times": {"this_property": ["HSE06 single point with band energies (16 atoms, 45 k-points, bands at 5 k-points): 28 s on 16 vCPUs (Intel Xeon).", "r²SCAN+rVV10 single point with independent-particle optics, 2 runs (16 atoms, 90 k-points): 61 s (1 k-point for the optics, 38 empty bands) and 7.7 min (52 empty bands, k·p interpolation between the k-points) on 4 vCPUs (Intel Xeon).", "Together these used 42 vCPU-minutes."]}}